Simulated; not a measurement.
{"what": "The passage of one Bi atom through monolayer 1H-MoS₂ with a 21.8° tilt boundary of pentagons and heptagons, with Mo–Mo bonds.", "series": ["Metals through monolayer 1H-MoS₂ with a 21.8° tilt boundary of pentagons and heptagons, with Mo–Mo bonds (the metal changes)", "Bi through openings in monolayer 1H-MoS₂ (the opening changes)"], "method": "Plane-wave PAW DFT in our DFT code, with a smooth cutoff about 450 eV, Gaussian smearing of 0.01 eV, a dipole correction and a search for lower electronic states at each minimum and top. Structures, and every value that names no other method, are from r²SCAN+rVV10 on Γ alone, at its own lattice constant. The values of HSE06+rVV10, rev-vdW-DF2, RPBE are single points at those structures, and not their own minima or saddles. HSE06's rVV10 has our DFT code's own fitted damping. RPBE has no dispersion. Each value under energies includes the change that r²SCAN+rVV10 gave on a Γ-centred 3×3 k-mesh. The periodic cell is neutral, with one guest, and the sheet free-standing, with no substrate, metal film or field. Energies are static, with no zero-point or thermal terms, and with collinear spin and no spin–orbit coupling.", "search": "The learned potential PET-MAD-S 1.6 proposed the structures: it dropped the atom on up to ten spots of each face (or of one, where they're alike) and put it at 16 random places in the sheet, all within 2.6 Å of the defect's middle, and relaxed 12 ways through, of which 2 had their minima relaxed in DFT. The minima and tops given here were then relaxed in r²SCAN+rVV10, with every atom free and the cell fixed, the tops by a climbing elastic band. The atom was also dropped into the widest channel in r²SCAN+rVV10 itself. The path is the lowest over all those hops, which may be joined through copies by symmetry. Hops that looked far lower than the highest weren't climbed. No path was tried on which the atom stays behind in place of one of the sheet's, so a lower route may exist.", "lab_check": "The barriers are unchecked, as we found no measured one for a metal's passage through a known opening. Against related measurements, mostly on supported sheets or bulk crystals, r²SCAN+rVV10 missed two of our marks. Taking a top under the free atom's energy plus 0.3 eV as passable, it gave 4 of 5 reported outcomes (3 of them inferred with DFT's help), but not the only one that was blocked, Au at bilayer silica. For K on graphene it gave a binding 46% (0.46 eV) stronger, and a height just over 7% lower, than those on graphite, against marks of 25% and 7%. It met our marks on 6 bond lengths in graphene's holes (1.2% off on average; 4 are EXAFS fits of N-doped carbon powders) and on adatoms' sites and magnetism (5 of 6 right, but not Co's site).", "known_errors": "The search can miss a lower path or minimum. A second one, with other random starts and twice the effort, moved 5 of 58 random cases' barriers by over 0.1 eV: one down by 0.4 eV (53%), and four up by 8 to 14%. Another learned potential led DFT to a barrier over 0.1 eV lower in 2 of 27 (by 4 to 5%), and to such a deeper minimum in 1 of 28 (by 7% of its binding). Cells about twice as large moved 10 barriers by 0.05 eV on average (1.5% of their mean, but 45% of the smallest), and their binding energies by up to 7%, though the cases that depend most on the k-mesh weren't among them. In 4 cases VASP, on the same structures, differed by up to 0.02 eV in the barrier (at most 8%) and up to 0.13 eV in the binding energy (29% of that one).", "definitions": "A minimum counts if the guest has pulled none of the sheet's atoms from its place and lies within 3.4 Å of the defect's axis, or else only where no other was found. A landing is the lowest such one that an atom dropped from that side relaxed into, which can lie within the sheet, or at which the proposed paths stopped at over 2.1 Å from the middle on that side, if the way from there has the same top. A barrier is the path's top over that landing, so it leaves out the energy to get away again afterwards. The binding energy is the free atom's and the empty sheet's, less that of the deepest minimum that counts, which needn't lie on the path. A height is over the sheet's middle plane, as that lies about the atom. The solid metal is rhombohedral Bi.", "empty_sheet": {"cell": "Mo40S80", "unstrained_lattice_constant_A": 3.172, "faces_are_alike": true, "widest_straight_channel_radius_to_the_nuclei_A": 2.07, "cell_moment_muB": {"r²SCAN+rVV10": 0.0, "HSE06+rVV10": 0.0, "rev-vdW-DF2": 0.0, "RPBE": 0.0}, "highest_filled_and_lowest_empty_level_from_the_upper_vacuum_eV": {"r²SCAN+rVV10": [-5.43, -5.31], "HSE06+rVV10": [-5.77, -5.17]}, "about": "The cell holds two opposed boundaries, 10.5 Å apart, and its sides were relaxed before the guest came. The second has the other element's like bonds, and the levels can be its."}, "free_atom_moment_muB": {"r²SCAN+rVV10": 3.0, "HSE06+rVV10": 3.0, "rev-vdW-DF2": 3.0, "RPBE": 3.0}, "energies": {"barrier_from_above_eV": {"r²SCAN+rVV10": 3.82, "HSE06+rVV10": 3.49, "rev-vdW-DF2": 3.73, "RPBE": 3.94}, "binding_energy_eV": {"r²SCAN+rVV10": 1.87, "HSE06+rVV10": 2.51, "rev-vdW-DF2": 2.08, "RPBE": 1.09}, "top_over_the_free_atom_eV": {"r²SCAN+rVV10": 1.94, "HSE06+rVV10": 0.99, "rev-vdW-DF2": 1.65, "RPBE": 2.85}, "deepest_minimum_over_the_solid_metal_eV": {"r²SCAN+rVV10": 0.67}, "top_over_the_solid_metal_eV": {"r²SCAN+rVV10": 4.49}, "deepest_minimum_over_an_adatom_on_the_perfect_sheet_eV": {"r²SCAN+rVV10": -1.55, "HSE06+rVV10": -2.14, "rev-vdW-DF2": -1.68, "RPBE": -1.14}, "top_over_an_adatom_on_the_perfect_sheet_eV": {"r²SCAN+rVV10": 2.27, "HSE06+rVV10": 1.35, "rev-vdW-DF2": 2.05, "RPBE": 2.8}}, "agreement": {"barrier_from_above": "The 4 functionals span 0.45 eV (12% of r²SCAN+rVV10's value), and agree on the sign.", "binding_energy": "The 4 functionals span 1.42 eV (76% of r²SCAN+rVV10's value), and agree on the sign.", "top_over_the_free_atom": "The 4 functionals span 1.86 eV (96% of r²SCAN+rVV10's value), and agree on the sign."}, "rates": {"about": "log₁₀ of the passages a second of an atom at the upper landing, by Arrhenius's law with an assumed, and not calculated, attempt frequency of 10¹³ per second. It leaves out getting away on the far side, and the atom's leaving by easier ways.", "at_100_C": {"r²SCAN+rVV10": -38.6, "HSE06+rVV10": -34.1, "rev-vdW-DF2": -37.4, "RPBE": -40.2, "spread_in_decades": 6.1}, "at_400_C": {"r²SCAN+rVV10": -15.6, "HSE06+rVV10": -13.1, "rev-vdW-DF2": -14.9, "RPBE": -16.5, "spread_in_decades": 3.4}}, "landing_from_above": {"height_A": 2.53, "nearest_neighbours_A": {"S": [2.77, 2.77], "Mo": [2.86, 2.86]}, "guest_hirshfeld_moment_muB": 0.0, "guest_bader_charge_e": 0.91, "largest_move_of_a_sheet_atom_A": 0.25, "cell_moment_muB": {"r²SCAN+rVV10": 1.0, "HSE06+rVV10": 1.0, "rev-vdW-DF2": 1.0, "RPBE": 1.0}, "highest_filled_and_lowest_empty_level_from_the_upper_vacuum_eV": {"r²SCAN+rVV10": [-5.24, -4.99], "HSE06+rVV10": [-5.57, -4.85]}}, "top_of_the_path": {"height_A": -0.74, "nearest_neighbours_A": {"S": [2.52], "Mo": [2.61, 2.63, 2.66, 2.7]}, "guest_hirshfeld_moment_muB": 0.01, "guest_bader_charge_e": 0.51, "sheet_bonds_opened": ["Mo–S from 2.46 to 3.29 Å"], "largest_move_of_a_sheet_atom_A": 0.8, "cell_moment_muB": {"r²SCAN+rVV10": 1.0, "HSE06+rVV10": 1.0, "rev-vdW-DF2": 1.0, "RPBE": 1.0}, "highest_filled_and_lowest_empty_level_from_the_upper_vacuum_eV": {"r²SCAN+rVV10": [-5.48, -5.21], "HSE06+rVV10": [-5.81, -5.1]}, "energy_of_bending_the_sheet_alone_eV": 3.47}, "path": {"about": "From above to below, in r²SCAN+rVV10, without the finer mesh. Energies count from the landing from above, and the images' include the smearing's entropy.", "steps": [{"minimum_eV": 0.0, "height_A": 2.53, "nearest_neighbours_A": {"S": [2.77, 2.77], "Mo": [2.86, 2.86]}}, {"hop": "climbed", "top_eV": 3.8, "images_height_A": [2.53, 2.27, 1.76, 0.4, 0.12, -0.74, -1.6, -2.21, -2.53], "images_eV": [0.0, 0.38, 1.54, 3.76, 3.74, 3.8, 1.9, 0.57, 0.0], "images_cell_moment_muB": [1.0, 1.0, 1.0, 1.0, 1.0, 1.0, 1.0, 1.0, 1.0]}, {"minimum_eV": 0.0, "height_A": -2.53, "nearest_neighbours_A": {"S": [2.77, 2.77], "Mo": [2.86, 2.86]}}], "crosses_this_far_from_the_axis_A": 0.0, "higher_paths_tops_eV": [3.97]}, "structures": {"about": "Cartesian positions in Å, from r²SCAN+rVV10, of the guest and of 24 of the sheet's atoms about its way.", "cell": [[16.932, 0.0, 0.0], [0.0, 20.971, 0.0], [0.0, 0.0, 17.0]], "empty": ["Mo 1.95 1.17 0.00", "S 0.56 2.29 1.57", "S 0.56 2.29 -1.57", "S -2.35 -3.32 1.53", "S -2.35 -3.32 -1.53", "S -4.81 -1.44 1.61", "S -4.81 -1.44 -1.61", "Mo -1.20 -1.83 0.00", "Mo -1.20 1.83 0.00", "S -2.35 3.32 1.53", "S -2.35 3.32 -1.53", "Mo -3.78 0.00 0.00", "S -1.87 0.00 1.51", "S -1.87 0.00 -1.51", "Mo 1.17 4.10 0.00", "S 3.65 1.44 1.61", "S 3.65 1.44 -1.61", "Mo 1.17 -4.10 0.00", "Mo 1.95 -1.17 0.00", "S 0.56 -2.29 1.58", "S 0.56 -2.29 -1.57", "S 3.65 -1.44 1.61", "S 3.65 -1.44 -1.61", "Mo 4.69 0.00 0.00"], "landing_from_above": ["Bi 1.19 0.00 2.62", "Mo 1.82 1.24 0.11", "S 0.45 2.50 1.68", "S 0.54 2.36 -1.52", "S -2.39 -3.42 1.56", "S -2.38 -3.37 -1.53", "S -4.78 -1.46 1.66", "S -4.77 -1.42 -1.55", "Mo -1.19 -1.97 0.04", "Mo -1.19 1.97 0.04", "S -2.39 3.42 1.56", "S -2.38 3.37 -1.54", "Mo -3.73 0.00 0.07", "S -1.68 0.00 1.53", "S -1.75 0.00 -1.39", "Mo 1.18 4.15 0.02", "S 3.64 1.49 1.70", "S 3.56 1.42 -1.49", "Mo 1.18 -4.15 0.02", "Mo 1.82 -1.24 0.11", "S 0.45 -2.50 1.68", "S 0.54 -2.36 -1.52", "S 3.64 -1.49 1.70", "S 3.56 -1.42 -1.49", "Mo 4.63 0.00 0.11"], "top_of_the_path": ["Bi -0.04 -0.07 -1.01", "Mo 2.09 1.26 -0.25", "S 0.53 2.32 1.32", "S 0.57 2.63 -1.78", "S -2.41 -3.43 1.51", "S -2.49 -3.64 -1.72", "S -4.77 -1.43 1.46", "S -4.86 -1.51 -1.74", "Mo -1.43 -2.20 -0.22", "Mo -1.38 2.14 -0.25", "S -2.41 3.39 1.48", "S -2.50 3.62 -1.69", "Mo -3.85 0.04 -0.22", "S -1.89 0.01 1.13", "S -2.28 0.40 -2.06", "Mo 1.17 4.18 -0.07", "S 3.64 1.42 1.47", "S 3.81 1.51 -1.80", "Mo 1.19 -4.20 -0.06", "Mo 2.14 -1.28 -0.25", "S 0.53 -2.31 1.32", "S 0.57 -2.68 -1.76", "S 3.67 -1.43 1.48", "S 3.84 -1.52 -1.81", "Mo 4.73 -0.01 -0.15"]}, "run_times": ["relaxation with r²SCAN+rVV10 in our DFT code (3 atoms): 6 s on 8 vCPUs (AMD EPYC).", "starting structures, relaxed by the learned potential PET-MAD-S 1.6 (120 atoms): 82 s on 4 vCPUs (AMD EPYC).", "relaxation with r²SCAN+rVV10 in our DFT code (120 atoms): 46 s on 16 vCPUs (AMD EPYC).", "r²SCAN+rVV10 relaxations in our DFT code, with searches for lower electronic states, 5 runs (120 to 121 atoms): 251 to 551 s each on 16 vCPUs (AMD EPYC).", "a search for resting places and paths, by the learned potential PET-MAD-S 1.6 (121 atoms): 1,994 s on 8 vCPUs (AMD EPYC).", "r²SCAN+rVV10 climbing elastic band in our DFT code, with a search for lower electronic states at its top, 2 runs (121 atoms): 2,150 to 4,281 s each on 16 vCPUs (AMD EPYC).", "single points in our DFT code, with searches for lower electronic states, by r²SCAN+rVV10, rev-vdW-DF2, RPBE, 4 runs (1 to 121 atoms): 51 to 1,666 s each on 16 vCPUs (AMD EPYC, Intel Xeon).", "HSE06+rVV10 single point in our DFT code, started from r²SCAN+rVV10's, with searches for lower electronic states, 4 runs (1 to 121 atoms): 17 to 138 s each on one H200.", "single points in our DFT code, with searches for lower electronic states, by r²SCAN+rVV10 (120 atoms): 1,394 s on 16 vCPUs (Intel Xeon).", "r²SCAN+rVV10 relaxation of the solid metal in our DFT code (2 atoms): 22 s on 8 vCPUs (AMD EPYC)."]}